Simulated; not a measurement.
{"formula": "Ti4MoBi2", "space_group": "I4/mcm", "property": "magnetic moments under pressure", "method": {"name": "r²SCAN, from cells of slightly less and more volume with the shape and atoms relaxed, at 0 K", "program": "dft", "known_error": "In our tests of r²SCAN on three strongly magnetic metals, the net moment's fall with pressure was within 12% of the measured one in two of them, but three times too small in YFe₂, and in 29 crystals whose d ln m/d ln V was 1 or more, another meta-GGA found no magnetic order in half, and typically differed by a factor of two in the rest."}, "notes": ["The values leave out spin–orbit coupling.", "The remaining notes are on the crystal's structure and ground state.", "r²SCAN can give a metal moments that are too large, or that the real one lacks, and can choose the wrong order."], "structure": {"cell": {"a": 10.692, "c": 5.117}, "sites": [["Ti", "16k", 0.0847, 0.2049, 0], ["Mo", "4a", 0, 0, 0.25], ["Bi", "8h", 0.1415, 0.6415, 0]], "relaxed_in": "r²SCAN", "starting_structure": "a guess, made by putting other elements into another crystal's structure, and relaxing or resizing it with learned potentials"}, "values": {"log_moment_slope_with_log_volume": 1.12, "hydrostatic_bulk_modulus_GPa": 79.7}, "ground_state": {"method": "r²SCAN", "program": "dft", "energy_above_hull_meV_per_atom": 74, "magnetic_order": "antiferromagnetic"}, "notes_on_the_results": {"notes": ["With 2% less and more volume (steps of 0.02 in ln V), and the shape and atoms relaxed, in the same magnetic order, the pressure changes by +1.68 and −1.51 GPa, which is a bulk modulus of 79.7 GPa. Each 1% of volume changes a by 0.35% and c by 0.31%.", "The integral of the spin density's size, which is 0.49 μB per atom, changes by −2.35% when squeezed and by +2.13% when stretched, so d ln m/d ln V is 1.12."]}, "run_times": {"this_property": ["r²SCAN relaxation in a fixed cell, 5 runs (28 atoms, 160 k-points, spin-polarised): from 65 s (1 step) to 4.5 min (4 steps) on 16 vCPUs (Intel Xeon), summing to 14 min."]}}